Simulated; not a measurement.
{"series": "cyclo[CH(O)CHCHCH2CHCH]* + O* → cyclo[CH(O)CHCHCHCHCH]* + OH*, on the clean faces of conductors", "what_changes": "the face", "about": "These values are gathered from the members' own records, and the series may have further members that aren't given here. A pair of members is compared in the methods that have both. The methods disagree on it if two put it in opposite orders, each by more than any stated margin, and it's otherwise too close to tell if one is within that margin. Signs are counted likewise. A percentage is null where the mean size is within the margin. Agreement between methods doesn't show that they're right.", "quantities": [{"quantity": "the reaction's energy, in eV", "methods_and_checks": ["Plane-wave PAW DFT. rev-vdW-DF2 made the structures and vibrations, from starts that learned potentials proposed, and r²SCAN+rVV10, optB88-vdW and RPBE are single points on those structures. optB88-vdW is close kin to rev-vdW-DF2, so their agreement shows little, and RPBE has no dispersion, so it binds large fragments too weakly. A star marks what is adsorbed. Each fragment is alone in its cell on a clean face, where a film that grows is crowded and rough. Energies are electronic, with no zero-point energy unless they say so. Against 9 binding energies of H, O and small molecules on Ru, Rh and Ir, derived from measurements, the mean absolute error was 0.33 eV (29% of the mean size) in rev-vdW-DF2, 0.49 (43%) in r²SCAN+rVV10, 0.33 (29%) in optB88-vdW and 0.29 (25%) in RPBE. In rev-vdW-DF2, all of them were too strong. RPBE's error is mostly that of NH₃ and two alkanes, which it binds too weakly or not at all. In rev-vdW-DF2, 7 differences between them of over 0.2 eV (0.61 on average) were 25% off, and 100% had the right sign. So rev-vdW-DF2 missed our pass mark (0.2 eV and 25%, with differences under 50% off and 85% right in sign). Trends between faces are barely tested. No measured case had a halogen, a precursor or a large ligand, or was on Mo or a compound."], "members": [{"member": "Ir(100)", "rev-vdW-DF2": -0.36, "r²SCAN+rVV10": -0.44, "optB88-vdW": -0.28, "RPBE": -0.25}, {"member": "Rh(100)", "rev-vdW-DF2": -0.45, "r²SCAN+rVV10": -0.48, "optB88-vdW": -0.4, "RPBE": -0.39}], "agreement": {"margin": 0.05, "all methods but RPBE": {"on_each_member's_sign": {"agree": 2, "disagree": 0}, "on_each_pair's_order": {"agree": 0, "disagree": 0, "too_close_to_tell": 1}}, "all methods": {"on_each_member's_sign": {"agree": 2, "disagree": 0}, "on_each_pair's_order": {"agree": 0, "disagree": 0, "too_close_to_tell": 1}}, "r²SCAN+rVV10 against rev-vdW-DF2": {"on_each_member's_sign": {"agree": 2, "disagree": 0}, "on_each_pair's_order": {"agree": 0, "disagree": 0, "too_close_to_tell": 1}, "mean_difference": -0.055, "mean_absolute_difference_as_percent_of_the_mean_size": 13.6, "mean_absolute_difference_in_changes_between_members_as_percent_of_their_mean_size": 55.6}, "optB88-vdW against rev-vdW-DF2": {"on_each_member's_sign": {"agree": 2, "disagree": 0}, "on_each_pair's_order": {"agree": 1, "disagree": 0}, "mean_difference": 0.065, "mean_absolute_difference_as_percent_of_the_mean_size": 16.0, "mean_absolute_difference_in_changes_between_members_as_percent_of_their_mean_size": 33.3}, "RPBE against rev-vdW-DF2": {"on_each_member's_sign": {"agree": 2, "disagree": 0}, "on_each_pair's_order": {"agree": 1, "disagree": 0}, "mean_difference": 0.085, "mean_absolute_difference_as_percent_of_the_mean_size": 21.0, "mean_absolute_difference_in_changes_between_members_as_percent_of_their_mean_size": 55.6}}}, {"quantity": "the barrier, as the rise from the reactants to the highest of them, the top and the products, in eV", "methods_and_checks": ["Plane-wave PAW DFT. rev-vdW-DF2 made the structures and vibrations, from starts that learned potentials proposed, and r²SCAN+rVV10, optB88-vdW and RPBE are single points on those structures. optB88-vdW is close kin to rev-vdW-DF2, so their agreement shows little, and RPBE has no dispersion, so it binds large fragments too weakly. A star marks what is adsorbed. Each fragment is alone in its cell on a clean face, where a film that grows is crowded and rough. Energies are electronic, with no zero-point energy unless they say so. Against 15 barriers of small molecules on Ru, Rh, Ir and NiAl, derived from measurements (three are those of functionals that match molecular beams, one of them RPBE), the mean absolute error was 0.41 eV (46% of the mean size) in rev-vdW-DF2, 0.50 (55%) in r²SCAN+rVV10, 0.35 (39%) in optB88-vdW and 0.16 (18%) in RPBE. On average rev-vdW-DF2 put the 7 from the gas 0.56 eV (77%) too low, the 5 splittings on the surface 0.29 eV (31%) too low and the 3 recombinations 0.28 eV (22%) too high. In rev-vdW-DF2, 29 differences between them of over 0.2 eV (0.87 on average) were 58% off, and 86% had the right sign. So rev-vdW-DF2 missed our pass mark (0.2 eV and 25%, with differences under 50% off and 85% right in sign). RPBE met it. Trends between faces are barely tested. No measured case had a halogen, a precursor or a large ligand, or was on Mo or a silicide."], "members": [{"member": "Ir(100)", "rev-vdW-DF2": 0.99, "r²SCAN+rVV10": 1.03, "optB88-vdW": 1.01, "RPBE": 1.07}, {"member": "Rh(100)", "note": "The minimum just after the top lies 0.24 eV below the products apart, so the way back from there is that much higher.", "rev-vdW-DF2": 1.0, "r²SCAN+rVV10": 1.1, "optB88-vdW": 1.0, "RPBE": 0.98}], "agreement": {"margin": 0.05, "all methods but RPBE": {"on_each_member's_sign": {"agree": 2, "disagree": 0}, "on_each_pair's_order": {"agree": 0, "disagree": 0, "too_close_to_tell": 1}}, "all methods": {"on_each_member's_sign": {"agree": 2, "disagree": 0}, "on_each_pair's_order": {"agree": 0, "disagree": 1}}, "r²SCAN+rVV10 against rev-vdW-DF2": {"on_each_member's_sign": {"agree": 2, "disagree": 0}, "on_each_pair's_order": {"agree": 0, "disagree": 0, "too_close_to_tell": 1}, "mean_difference": 0.07, "mean_absolute_difference_as_percent_of_the_mean_size": 7.0, "mean_absolute_difference_in_changes_between_members_as_percent_of_their_mean_size": null}, "optB88-vdW against rev-vdW-DF2": {"on_each_member's_sign": {"agree": 2, "disagree": 0}, "on_each_pair's_order": {"agree": 0, "disagree": 0, "too_close_to_tell": 1}, "mean_difference": 0.01, "mean_absolute_difference_as_percent_of_the_mean_size": 1.0, "mean_absolute_difference_in_changes_between_members_as_percent_of_their_mean_size": null}, "RPBE against rev-vdW-DF2": {"on_each_member's_sign": {"agree": 2, "disagree": 0}, "on_each_pair's_order": {"agree": 0, "disagree": 0, "too_close_to_tell": 1}, "mean_difference": 0.03, "mean_absolute_difference_as_percent_of_the_mean_size": 5.0, "mean_absolute_difference_in_changes_between_members_as_percent_of_their_mean_size": null}}}]}